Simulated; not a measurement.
{"formula": "LaCeTi2O6", "space_group": "Pmn2_1", "property": "band gap", "method": {"name": "HSE06, without phonons or spin–orbit coupling", "program": "dft", "known_error": "In our tests on 44 magnetic insulators of 3d metals, HSE06 missed the measured gap, mostly an edge of absorption, by 0.7 eV on average, and was usually too wide."}, "notes": ["HSE06 can hold up moments and open a false gap in a compound that is really a metal, as many with one d electron or a mixed valence are.", "The remaining notes are on the crystal's structure and ground state.", "r²SCAN+U can choose the wrong magnetic order, or give one to a crystal that really has none."], "values": {"band_gap_eV": 1.69, "gap_type": "direct", "valence_top_at": "Γ", "conduction_bottom_at": "Γ", "least_direct_gap_eV": 1.69, "sizes_of_the_largest_moments_within_atomic_spheres_μB": {"Ce": 0.96, "Ti": 0.67}}, "structure": {"cell": {"a": 7.87, "b": 5.699, "c": 5.596}, "sites": [["La", "2a", 0, 0.197, 0], ["Ce", "2a", 0, 0.6964, 0.4776], ["Ti", "4b", 0.2501, 0.7495, 0.9884], ["O", "2a", 0, 0.2641, 0.5763], ["O", "2a", 0, 0.7637, 0.8963], ["O", "4b", 0.2049, 0.949, 0.2831], ["O", "4b", 0.2067, 0.4515, 0.1962]], "relaxed_in": "r²SCAN+U (U = 1 eV on Ce and 1.4 eV on Ti)", "starting_structure": "a guess, made by putting other elements into another crystal's structure, and relaxing or resizing it with learned potentials"}, "ground_state": {"method": "r²SCAN+U", "program": "dft", "energy_above_hull_meV_per_atom": 1, "band_gap_eV": 0.79, "magnetic_order": "ferromagnetic"}, "notes_on_the_results": {"notes": ["Both edges belong to the majority spin.", "HSE06 was started in more than one way, since it can stay in whichever state of an open shell it begins with.", "The run that is given began from the ground state's own filling of the orbitals, with a U on the d or f orbitals in its semilocal first stage alone.", "It ends 4.2 meV per atom below the state that HSE06 reaches from r²SCAN+U's moments alone, on the same structure."]}, "run_times": {"this_property": ["HSE06 single point with band energies, 3 runs (20 atoms, 36 k-points, bands at 6 k-points, spin-polarised): 11 to 22 min each on 16 vCPUs (Intel Xeon), summing to 50 min.", "PBEsol+U single point (20 atoms, 18 k-points, spin-polarised): 3.7 min on 4 vCPUs (Intel Xeon).", "PBEsol+U single point (20 atoms, 18 k-points, spin-polarised): 30 s on 16 vCPUs (Intel Xeon).", "PBEsol+U search for the lowest filling of the orbitals (20 atoms, 18 k-points, spin-polarised, light settings): 4.1 min on 4 vCPUs (Intel Xeon).", "Together these used 14 vCPU-hours."]}}